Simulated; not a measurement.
{"formula": "PbSO3", "space_group": "P2_1/m", "property": "large polarons", "method": {"name": "r²SCAN, by Fröhlich's model and Feynman's solution of it, from the band masses, the Born charges and the vibrations at Γ", "program": "dft", "known_error": "In our tests on six simple semiconductors and halides, the electrons' coupling lay within 20% of the value that follows from measurements in five (listed by Devreese, arXiv:cond-mat/0004497) and was half of it in CuCl (whose measured phonon we took from memory), and holes, edges of d or f bands and compounds of Pb, Bi or Po weren't tested."}, "notes": ["Spin–orbit coupling is left out. Where an edge is made of the levels of Pb, other than s levels, it can change that carrier's mass severalfold, and the other values change with the mass.", "Masses are in electron masses, at the polar phonons' energy from each band edge, and α is the Fröhlich coupling. The model leaves out short-range forces, which can trap a carrier whatever its α.", "Here k is in the reciprocal vectors of the cell that is given.", "The remaining notes are on the crystal's structure and ground state.", "The gap in r²SCAN is typically 20 to 30% too narrow, by our tests.", "With spin–orbit coupling a gap in r²SCAN is usually too narrow, so it needn't be nearer the real one than the gap without."], "caution": "Some of these results are doubtful; see the notes after them.", "values": {"electron_frohlich_coupling": 3.74, "electron_polaron_binding_meV": 142, "electron_polaron_mass_m_e": 1.9, "hole_frohlich_coupling": 6.74, "hole_polaron_binding_meV": null, "hole_polaron_mass_m_e": null, "mean_longitudinal_polar_phonon_meV": 36}, "structure": {"cell": {"a": 4.514, "b": 5.345, "c": 6.351, "beta": 105.86}, "sites": [["Pb", "2e", 0.1439, 0.25, 0.2777], ["S", "2e", 0.412, 0.25, 0.8262], ["O", "2e", 0.7625, 0.25, 0.8665], ["O", "4f", 0.301, 0.0243, 0.6743]], "relaxed_in": "r²SCAN", "starting_structure": "a measured one from the Crystallography Open Database"}, "ground_state": {"method": "r²SCAN", "program": "dft", "energy_above_hull_meV_per_atom": 100, "magnetic_order": "none"}, "notes_on_the_results": {"notes": ["ε∞ is 4.16 and ε₀ is 35.0, and 1/ε∞ − 1/ε₀, as a mean over directions, is 0.210. The longitudinal polar modes that screen most lie between 23 and 119 meV. One mean stands for them only roughly.", "Electrons, at the zone-boundary point k = (0.5, 0, 0): the conductivity mass is 0.71, and α uses ⟨√m⟩² = 0.76. Summed over the polar modes, α is 3.74, and with a mean phonon of 36 meV the length √(ħ/2mω) is 11.8 Å. The polaron is bound by 142 meV, and its mass is 1.9. By direction and band, the masses run from about 0.49 to 1.8 or more, so one mass stands for them only roughly. Another valley at a point near k = (0.17, 0.43, 0.13), 0.07 eV further from the gap, is left out.", "Holes, at the zone-boundary point k = (0.5, 0, 0): the conductivity mass is 2.2, and α uses ⟨√m⟩² = 2.5. Summed over the polar modes, α is 6.74, and with a mean phonon of 36 meV the length √(ħ/2mω) is 6.5 Å. The polaron is bound by 281 meV, and its mass is 48. With the band's anisotropy, the coupling is taken to add to the polaron's mass as α = 7.50 would in a round band. By direction and band, the masses run from about 1.4 to 5.9 or more, so one mass stands for them only roughly. The polaron's binding and mass count as no value, since so strongly coupled a carrier may well trap itself and hop, which a large polaron's model doesn't describe."]}, "run_times": {"this_property": ["r²SCAN DFPT Γ-point phonons, permittivity and Born charges with their ground state (10 atoms, 60 k-points, further k-points of its own for the field's response): 21 s on 16 vCPUs (Intel Xeon).", "r²SCAN DFPT Γ-point phonons with their ground state (10 atoms, 240 k-points): 18 s on 16 vCPUs (AMD EPYC).", "r²SCAN single point with band energies, 4 runs (10 atoms, 60 k-points): from 8 s (bands at 15 k-points) to 22 s (bands at 105 k-points) on 4 vCPUs (Intel Xeon), summing to 48 s.", "Together these used 14 vCPU-minutes."]}}